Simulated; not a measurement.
{"formula": "ScMg2HfPd4", "space_group": "R-3m", "property": "electric field gradients and quadrupole couplings", "method": {"name": "r²SCAN", "program": "our DFT code", "known_error": "In our tests on 74 crystals, 83 quadrupole couplings of various elements lay typically 10% from the measured ones, and within 25% four times in five, though small ones can be far off."}, "notes": ["The gradients are for atoms at rest. Vzz is the tensor's principal value of largest size. A coupling is the size of eQVzz/h, for the isotope's tabulated quadrupole moment Q (Stone, IAEA, INDC(NDS)-0833, 2021). A site's number counts its element's sites in the structure's order.", "Spin–orbit coupling is left out, which can move the gradients at and beside Hf. In our tests it moved some heavy elements' by next to nothing, and Bi's in Bi₂Se₃ by over half."], "caution": "Some of these results are doubtful; see the notes after them.", "structure": {"cell": {"a": 4.58, "c": 22.39}, "sites": [["Sc", "3a", 0, 0, 0], ["Mg", "6c", 0, 0, 0.2511], ["Hf", "3b", 0, 0, 0.5], ["Pd", "6c", 0, 0, 0.1271], ["Pd", "6c", 0, 0, 0.3766]], "relaxed_in": "r²SCAN", "starting_structure": "a calculated one from the Alexandria database"}, "values": {"sites": {"Sc": {"Vzz_1e21_V_per_m2": -0.02}, "Mg": {"Vzz_1e21_V_per_m2": -0.03}, "Hf": {"Vzz_1e21_V_per_m2": 1.15, "asymmetry": 0.0, "isotope": "177Hf", "quadrupole_coupling_size_MHz": 93.5, "highest_NQR_line_MHz": 20.0}, "Pd1": {"Vzz_1e21_V_per_m2": -0.72, "asymmetry": 0.0, "isotope": "105Pd", "quadrupole_coupling_size_MHz": 11.5, "highest_NQR_line_MHz": 3.45}, "Pd2": {"Vzz_1e21_V_per_m2": 1.16, "asymmetry": 0.0, "isotope": "105Pd", "quadrupole_coupling_size_MHz": 18.5, "highest_NQR_line_MHz": 5.54}}}, "ground_state": {"method": "r²SCAN", "program": "our DFT code", "energy_above_hull_meV_per_atom": 0, "magnetic_order": "none"}, "notes_on_the_results": {"notes": ["At Sc, a coarser mesh of k-points changes the gradient by 51%.", "The gradient at Pd1 and Pd2 is what is left of large parts that cancel. In our repeats of gradients over 0.3 × 10²¹ V/m² that passed our other checks, our DFT code's and VASP's sizes differed by over a quarter at 3 of 36 sites of Pd and 12 of 55 of Pt.", "At Mg, Hf, Pd1 and Pd2, a coarser mesh of k-points may change the gradient by up to a quarter, or by 0.04 × 10²¹ V/m² where it is small.", "At Sc the asymmetry comes out as 0.00, with Vzz along c (towards a neighbouring Pd), and 45Sc's coupling and highest NQR line as 0.114 and 0.024 MHz. Only Vzz is given as a value, and it shows only that the gradient is near zero, since in a metal so small a one may be mostly the k-mesh's noise.", "At Mg the asymmetry comes out as 0.00, and 25Mg's coupling and highest NQR line as 0.139 and 0.042 MHz. Only Vzz is given as a value, and it shows only that the gradient is near zero, since in a metal so small a one may be mostly the k-mesh's noise."]}, "run_times": {"this_property": ["Our DFT code, r²SCAN single point with electric field gradients (8 atoms, 2,916 k-points): 17 s on 16 vCPUs (AMD EPYC).", "Our DFT code, r²SCAN single point with electric field gradients (8 atoms, 1,372 k-points): 35 s on 4 vCPUs (AMD EPYC).", "Together these used 6.9 vCPU-minutes."]}}